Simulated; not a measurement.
{"formula": "SrTa2V2O11", "space_group": "Cm", "property": "shifts of the vibrations at Γ with pressure", "method": {"name": "harmonic modes at Γ, from force constants by perturbation theory in r²SCAN, in cells with 2% less and more volume, with the shape and atoms relaxed", "program": "The DFT code, with our own scripts for the modes and their slopes", "known_error": "In our tests on 14 insulators without moments, half of 62 measured slopes, all under 10 cm⁻¹ per GPa, were met within 0.4, and nine in ten within 1.1."}, "notes": ["A Grüneisen parameter is −d ln ν/d ln V, and a slope is that times the frequency over the bulk modulus, both at zero pressure and 0 K.", "A line whose frequency is imaginary or zero is given no shift.", "In our tests, two codes' Grüneisen parameters differed by up to 0.15 for lines above 170 cm⁻¹, and mostly by up to 0.4 for those from 90 to 150, and none under 90 was compared. For a line near 90 cm⁻¹ that pressure softens fast, they were −5.9 and −4.4.", "Polar modes are taken at their transverse frequencies.", "The cell's angles change too, so the axes' changes needn't add up to the volume's.", "A negative frequency is an imaginary one.", "The values leave out spin–orbit coupling.", "The remaining notes are on the crystal's structure and ground state.", "In our tests on thirteen oxides of pentavalent V, the gap in r²SCAN was from 13% narrower than the measured one to 30% wider, and more often wider."], "caution": "Some of these results are doubtful; see the notes after them.", "structure": {"cell": {"a": 9.527, "b": 5.549, "c": 9.514, "beta": 109.22}, "sites": [["Sr", "2a", 0, 0, 0], ["Ta", "2a", 0.0859, 0, 0.3893], ["Ta", "2a", 0.8267, 0, 0.6119], ["V", "2a", 0.3656, 0, 0.1852], ["V", "2a", 0.5732, 0, 0.8155], ["O", "2a", 0.2314, 0, 0.2703], ["O", "2a", 0.2725, 0, 1.0067], ["O", "2a", 0.5995, 0, -0.0059], ["O", "2a", 0.746, 0, 0.7883], ["O", "2a", 0.9286, 0, 0.4703], ["O", "4b", 0.1931, 0.2504, 0.5156], ["O", "4b", 0.4743, 0.2596, 0.2268], ["O", "4b", 0.4739, 0.2594, 0.7453]], "relaxed_in": "r²SCAN", "starting_structure": "a calculated one from the Open Quantum Materials Database"}, "values": {"highest_mode_slope_cm-1_per_GPa": 5.2, "highest_mode_gruneisen_parameter": 0.4, "least_gruneisen_parameter_of_modes_from_50_cm-1": null, "modes": [{"frequency_cm-1": -40, "symmetry": "A″", "allowed_in": "Raman and infrared", "gruneisen_parameter": null, "slope_cm-1_per_GPa": null, "kinetic_energy_and_motion": "Sr 46%, O 46%"}, {"frequency_cm-1": 51, "symmetry": "A″", "allowed_in": "Raman and infrared", "gruneisen_parameter": -16.0, "slope_cm-1_per_GPa": -10.2, "kinetic_energy_and_motion": "O 92%"}, {"frequency_cm-1": 82, "symmetry": "A′", "allowed_in": "Raman and infrared", "gruneisen_parameter": null, "slope_cm-1_per_GPa": null, "kinetic_energy_and_motion": "O 50%, Sr 21%, Ta 16%"}, {"frequency_cm-1": 93, "symmetry": "A′", "allowed_in": "Raman and infrared", "gruneisen_parameter": 2.3, "slope_cm-1_per_GPa": 2.7, "kinetic_energy_and_motion": "Sr 41%, Ta 29%, O 26%"}, {"frequency_cm-1": 96, "symmetry": "A″", "allowed_in": "Raman and infrared", "gruneisen_parameter": 2.4, "slope_cm-1_per_GPa": 2.8, "kinetic_energy_and_motion": "O 55%, Sr 30%"}, {"frequency_cm-1": 123, "symmetry": "A′", "allowed_in": "Raman and infrared", "gruneisen_parameter": 1.6, "slope_cm-1_per_GPa": 2.5, "kinetic_energy_and_motion": "O 56%, V 22%"}, {"frequency_cm-1": 126, "symmetry": "A″", "allowed_in": "Raman and infrared", "gruneisen_parameter": -0.9, "slope_cm-1_per_GPa": -1.5, "kinetic_energy_and_motion": "O 81%; turns VO₄ groups"}, {"frequency_cm-1": 128, "symmetry": "A″", "allowed_in": "Raman and infrared", "gruneisen_parameter": 0.8, "slope_cm-1_per_GPa": 1.3, "kinetic_energy_and_motion": "O 78%"}, {"frequency_cm-1": 153, "symmetry": "A″", "allowed_in": "Raman and infrared", "gruneisen_parameter": -1.3, "slope_cm-1_per_GPa": -2.4, "kinetic_energy_and_motion": "O 89%"}, {"frequency_cm-1": 157, "symmetry": "A″", "allowed_in": "Raman and infrared", "gruneisen_parameter": 0.7, "slope_cm-1_per_GPa": 1.4, "kinetic_energy_and_motion": "O 72%, Ta 17%"}, {"frequency_cm-1": 161, "symmetry": "A′", "allowed_in": "Raman and infrared", "gruneisen_parameter": 4.0, "slope_cm-1_per_GPa": 8.0, "kinetic_energy_and_motion": "Sr 51%, O 25%"}, {"frequency_cm-1": 162, "symmetry": "A′", "allowed_in": "Raman and infrared", "gruneisen_parameter": 3.1, "slope_cm-1_per_GPa": 6.3, "kinetic_energy_and_motion": "Sr 37%, O 36%, Ta 16%"}, {"frequency_cm-1": 183, "symmetry": "A″", "allowed_in": "Raman and infrared", "gruneisen_parameter": 0.82, "slope_cm-1_per_GPa": 1.9, "kinetic_energy_and_motion": "O 89%"}, {"frequency_cm-1": 189, "symmetry": "A′", "allowed_in": "Raman and infrared", "gruneisen_parameter": 0.55, "slope_cm-1_per_GPa": 1.3, "kinetic_energy_and_motion": "O 78%, Ta 16%"}, {"frequency_cm-1": 205, "symmetry": "A″", "allowed_in": "Raman and infrared", "gruneisen_parameter": 0.93, "slope_cm-1_per_GPa": 2.4, "kinetic_energy_and_motion": "O 89%; turns VO₄ groups"}, {"frequency_cm-1": 207, "symmetry": "A′", "allowed_in": "Raman and infrared", "gruneisen_parameter": 0.95, "slope_cm-1_per_GPa": 2.4, "kinetic_energy_and_motion": "O 42%, Ta 36%, V 17%"}, {"frequency_cm-1": 221, "symmetry": "A′", "allowed_in": "Raman and infrared", "gruneisen_parameter": 1.92, "slope_cm-1_per_GPa": 5.3, "kinetic_energy_and_motion": "O 51%, V 28%, Ta 19%"}, {"frequency_cm-1": 232, "symmetry": "A′", "allowed_in": "Raman and infrared", "gruneisen_parameter": 0.99, "slope_cm-1_per_GPa": 2.9, "kinetic_energy_and_motion": "O 41%, Ta 40%, V 17%"}, {"frequency_cm-1": 237, "symmetry": "A′", "allowed_in": "Raman and infrared", "gruneisen_parameter": 1.65, "slope_cm-1_per_GPa": 4.9, "kinetic_energy_and_motion": "O 59%, V 20%, Ta 19%"}, {"frequency_cm-1": 237, "symmetry": "A″", "allowed_in": "Raman and infrared", "gruneisen_parameter": 0.22, "slope_cm-1_per_GPa": 0.6, "kinetic_energy_and_motion": "Ta 64%, O 34%"}, {"frequency_cm-1": 280, "symmetry": "A′", "allowed_in": "Raman and infrared", "gruneisen_parameter": 1.27, "slope_cm-1_per_GPa": 4.4, "kinetic_energy_and_motion": "Ta 53%, O 28%, V 19%"}, {"frequency_cm-1": 292, "symmetry": "A′", "allowed_in": "Raman and infrared", "gruneisen_parameter": 0.68, "slope_cm-1_per_GPa": 2.5, "kinetic_energy_and_motion": "O 88%"}, {"frequency_cm-1": 292, "symmetry": "A″", "allowed_in": "Raman and infrared", "gruneisen_parameter": 0.88, "slope_cm-1_per_GPa": 3.2, "kinetic_energy_and_motion": "O 84%"}, {"frequency_cm-1": 350, "symmetry": "A′", "allowed_in": "Raman and infrared", "gruneisen_parameter": 0.22, "slope_cm-1_per_GPa": 0.9, "kinetic_energy_and_motion": "O 95%; bends VO₄ groups"}, {"frequency_cm-1": 350, "symmetry": "A″", "allowed_in": "Raman and infrared", "gruneisen_parameter": 0.28, "slope_cm-1_per_GPa": 1.2, "kinetic_energy_and_motion": "O 97%; bends VO₄ groups"}, {"frequency_cm-1": 353, "symmetry": "A′", "allowed_in": "Raman and infrared", "gruneisen_parameter": 0.59, "slope_cm-1_per_GPa": 2.6, "kinetic_energy_and_motion": "O 78%"}, {"frequency_cm-1": 386, "symmetry": "A′", "allowed_in": "Raman and infrared", "gruneisen_parameter": 0.2, "slope_cm-1_per_GPa": 1.0, "kinetic_energy_and_motion": "O 97%; bends VO₄ groups"}, {"frequency_cm-1": 387, "symmetry": "A″", "allowed_in": "Raman and infrared", "gruneisen_parameter": 0.25, "slope_cm-1_per_GPa": 1.2, "kinetic_energy_and_motion": "O 96%; bends VO₄ groups"}, {"frequency_cm-1": 411, "symmetry": "A′", "allowed_in": "Raman and infrared", "gruneisen_parameter": 0.32, "slope_cm-1_per_GPa": 1.7, "kinetic_energy_and_motion": "O 85%; bends VO₄ groups"}, {"frequency_cm-1": 417, "symmetry": "A′", "allowed_in": "Raman and infrared", "gruneisen_parameter": 0.07, "slope_cm-1_per_GPa": 0.4, "kinetic_energy_and_motion": "O 79%, V 18%; bends VO₄ groups"}, {"frequency_cm-1": 421, "symmetry": "A″", "allowed_in": "Raman and infrared", "gruneisen_parameter": 0.18, "slope_cm-1_per_GPa": 0.9, "kinetic_energy_and_motion": "O 69%, V 30%; bends VO₄ groups"}, {"frequency_cm-1": 432, "symmetry": "A″", "allowed_in": "Raman and infrared", "gruneisen_parameter": 0.49, "slope_cm-1_per_GPa": 2.6, "kinetic_energy_and_motion": "O 76%, V 24%; bends VO₄ groups"}, {"frequency_cm-1": 439, "symmetry": "A′", "allowed_in": "Raman and infrared", "gruneisen_parameter": 0.71, "slope_cm-1_per_GPa": 3.8, "kinetic_energy_and_motion": "O 82%; bends VO₄ groups"}, {"frequency_cm-1": 444, "symmetry": "A′", "allowed_in": "Raman and infrared", "gruneisen_parameter": 1.05, "slope_cm-1_per_GPa": 5.8, "kinetic_energy_and_motion": "O 87%; bends VO₄ groups"}, {"frequency_cm-1": 635, "symmetry": "A″", "allowed_in": "Raman and infrared", "gruneisen_parameter": 1.1, "slope_cm-1_per_GPa": 8.6, "kinetic_energy_and_motion": "O 91%; stretches Ta–O"}, {"frequency_cm-1": 640, "symmetry": "A′", "allowed_in": "Raman and infrared", "gruneisen_parameter": 1.2, "slope_cm-1_per_GPa": 9.5, "kinetic_energy_and_motion": "O 92%; stretches Ta–O"}, {"frequency_cm-1": 718, "symmetry": "A′", "allowed_in": "Raman and infrared", "gruneisen_parameter": 1.07, "slope_cm-1_per_GPa": 9.5, "kinetic_energy_and_motion": "O 69%, V 30%; stretches V–O antisymmetrically"}, {"frequency_cm-1": 719, "symmetry": "A″", "allowed_in": "Raman and infrared", "gruneisen_parameter": 1.11, "slope_cm-1_per_GPa": 9.9, "kinetic_energy_and_motion": "O 68%, V 31%; stretches V–O antisymmetrically"}, {"frequency_cm-1": 741, "symmetry": "A″", "allowed_in": "Raman and infrared", "gruneisen_parameter": 0.67, "slope_cm-1_per_GPa": 6.1, "kinetic_energy_and_motion": "O 71%, V 29%; stretches V–O antisymmetrically"}, {"frequency_cm-1": 742, "symmetry": "A′", "allowed_in": "Raman and infrared", "gruneisen_parameter": 0.66, "slope_cm-1_per_GPa": 6.1, "kinetic_energy_and_motion": "O 71%, V 28%; stretches V–O antisymmetrically"}, {"frequency_cm-1": 821, "symmetry": "A′", "allowed_in": "Raman and infrared", "gruneisen_parameter": 0.53, "slope_cm-1_per_GPa": 5.4, "kinetic_energy_and_motion": "O 86%; stretches V–O"}, {"frequency_cm-1": 946, "symmetry": "A′", "allowed_in": "Raman and infrared", "gruneisen_parameter": 0.4, "slope_cm-1_per_GPa": 4.7, "kinetic_energy_and_motion": "O 99%; stretches V–O symmetrically"}, {"frequency_cm-1": 966, "symmetry": "A′", "allowed_in": "Raman and infrared", "gruneisen_parameter": 0.22, "slope_cm-1_per_GPa": 2.7, "kinetic_energy_and_motion": "O 83%, V 16%; stretches V–O"}, {"frequency_cm-1": 974, "symmetry": "A′", "allowed_in": "Raman and infrared", "gruneisen_parameter": 0.21, "slope_cm-1_per_GPa": 2.5, "kinetic_energy_and_motion": "O 72%, V 28%; stretches V–O antisymmetrically"}, {"frequency_cm-1": 1040, "symmetry": "A′", "allowed_in": "Raman and infrared", "gruneisen_parameter": 0.4, "slope_cm-1_per_GPa": 5.2, "kinetic_energy_and_motion": "O 95%; stretches Ta–O"}], "bulk_modulus_GPa": 81, "percent_change_of_axes_for_1_percent_of_volume": {"a": 0.29, "b": 0.19, "c": 0.54}}, "ground_state": {"method": "r²SCAN", "program": "dft", "energy_above_hull_meV_per_atom": 0, "magnetic_order": "none"}, "notes_on_the_results": {"notes": ["The line at 82 cm⁻¹ moves too unevenly on the two sides to have a single slope. Squeezing and stretching give Grüneisen parameters of 3.47 and 1.51. Any other figure for such a line is the mean of the two sides', and counts as no value.", "The lowest frequency is too near zero to tell whether the crystal would distort, since for such a vibration a real one under 60 cm⁻¹ can't be told from an imaginary one.", "Its harmonic spectrum, by frozen waves, has a mode of 40i cm⁻¹ at Γ, so the crystal may distort at 0 K, and all of this is for the undistorted structure."]}, "run_times": {"this_property": ["r²SCAN relaxation in a fixed cell, 9 runs (16 atoms, 192 k-points): from 27 s (4 steps) to 50 s (6 steps) on 16 vCPUs (AMD EPYC), summing to 5.2 min.", "r²SCAN DFPT Γ-point phonons with their ground state, 3 runs (16 atoms, 32 k-points): 29 to 30 s each on 16 vCPUs (AMD EPYC), summing to 89 s.", "Together these used 1.8 vCPU-hours."]}}